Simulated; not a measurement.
{"formula": "CaZnOS", "space_group": "Cmc2_1", "property": "electronic permittivity and Born charges", "method": {"name": "HSE06 perturbation theory, with the ions held, on the structure from r²SCAN", "program": "dft", "known_error": "In our tests of HSE06 on 19 crystals without moments, the electronic permittivity was typically 2% from the measured one, and at worst 35% too low."}, "notes": ["The indices and the reflectance, at normal incidence, hold well below the gap and above the vibrations, and the polarisability is by Clausius and Mossotti's relation. A single permittivity is a mean over directions, and the single index and the reflectance follow from the mean electronic permittivity. The principal indices are listed lowest first, and the birefringence is their spread.", "Tensors have x along a and y in the plane of a and b, and a Born tensor is that of the atom at its site's listed position, with a row for each direction of the field.", "The structure's stability wasn't tested in HSE06.", "The remaining notes are on the crystal's structure and ground state.", "The gap in r²SCAN is typically 20 to 30% too narrow, by our tests."], "structure": {"cell": {"a": 3.75, "b": 13.137, "c": 5.711}, "sites": [["Ca", "4a", 0, 0.1581, 0], ["Zn", "4a", 0, 0.4357, 0.0911], ["O", "4a", 0, 0.4348, 0.4376], ["S", "4a", 0, 0.1671, 0.495]], "relaxed_in": "r²SCAN", "starting_structure": "a calculated one from the Open Quantum Materials Database"}, "values": {"electronic_permittivity": 4.1, "refractive_index": 2.03, "principal_refractive_indices": [1.978, 1.988, 2.108], "birefringence": 0.131, "reflectance_below_the_gap": 0.115, "electronic_polarisability_Å3_per_formula_unit": 8.54, "electronic_permittivity_tensor": [[4.44, 0, 0], [0, 3.95, 0], [0, 0, 3.91]], "born_charges_e": [{"site": "Ca", "mean": 2.4, "tensor": [[2.54, 0, 0], [0, 2.27, 0.12], [0, 0.25, 2.39]]}, {"site": "Zn", "mean": 2.02, "tensor": [[2.13, 0, 0], [0, 2.08, 0.03], [0, -0.18, 1.86]]}, {"site": "O", "mean": -2.34, "tensor": [[-2.17, 0, 0], [0, -2.52, -0.41], [0, -0.23, -2.32]]}, {"site": "S", "mean": -2.08, "tensor": [[-2.49, 0, 0], [0, -1.83, 0.11], [0, 0.09, -1.92]]}]}, "ground_state": {"method": "r²SCAN", "program": "dft", "energy_above_hull_meV_per_atom": 24, "magnetic_order": "none"}, "notes_on_the_results": {"notes": ["The remaining notes are on the crystal's structure and ground state.", "Another structure of this formula, one from the Materials Project in space group P6_3mc, lies 19 meV per atom below the crystal."]}, "run_times": {"this_property": ["HSE06 single point (8 atoms, 24 k-points): 8 s on 16 vCPUs (Intel Xeon).", "HSE06 DFPT permittivity and Born charges with their ground state (8 atoms, 24 k-points, further k-points of its own for the field's response): 3.8 min on 16 vCPUs (Intel Xeon).", "Together these used 62 vCPU-minutes."]}}